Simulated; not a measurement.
{"formula": "AgTaS3", "space_group": "Cmcm", "property": "shifts of the vibrations at Γ with pressure", "method": {"name": "harmonic modes at Γ, from force constants by perturbation theory in r²SCAN, in cells with 2% less and more volume, with the shape and atoms relaxed", "program": "The DFT code, with our own scripts for the modes and their slopes", "known_error": "In our only test on a metal, Sb, the slope was nearly twice the measured one, while in 14 insulators without moments, half of 62 measured slopes, all under 10 cm⁻¹ per GPa, were met within 0.4."}, "notes": ["A Grüneisen parameter is −d ln ν/d ln V, and a slope is that times the frequency over the bulk modulus, both at zero pressure and 0 K.", "Under 50 cm⁻¹ neither a Grüneisen parameter nor a slope counts as a value, since a small error in the forces can change them much.", "In our tests, two codes' Grüneisen parameters differed by up to 0.15 for lines above 170 cm⁻¹, and mostly by up to 0.4 for those from 90 to 150, and none under 90 was compared. For a line near 90 cm⁻¹ that pressure softens fast, they were −5.9 and −4.4.", "In our tests on 20 non-magnetic metals in r²SCAN, 1.5 times the k-points along each axis changed the highest line's Grüneisen parameter by 3% or less in 18, and by 10 and 14% in the other two.", "The k-points can move a metal's low modes far: in our tests a denser mesh raised one by half in one metal, and made a large imaginary one real in another.", "The values leave out spin–orbit coupling.", "The remaining notes are on the crystal's structure and ground state.", "A real form can lie above another if it is made at high pressure or temperature. DFT can also misrank two forms, as r²SCAN puts rutile above anatase, and hcp Co above bcc.", "r²SCAN puts Cu's and Ag's filled d levels too high, so such a compound's gap is typically 0.6 to 1.1 eV too narrow, and can close."], "caution": "Some of these results are doubtful; see the notes after them.", "values": {"highest_mode_slope_cm-1_per_GPa": 3.5, "highest_mode_gruneisen_parameter": 0.78, "least_gruneisen_parameter_of_modes_from_50_cm-1": 0.07, "modes": [{"frequency_cm-1": 29, "symmetry": "Au", "allowed_in": "neither Raman nor infrared", "gruneisen_parameter": null, "slope_cm-1_per_GPa": null, "kinetic_energy_and_motion": "Ag 100%"}, {"frequency_cm-1": 32, "symmetry": "B3u", "allowed_in": "infrared", "gruneisen_parameter": null, "slope_cm-1_per_GPa": null, "kinetic_energy_and_motion": "Ag 72%, Ta 20%"}, {"frequency_cm-1": 42, "symmetry": "B1u", "allowed_in": "infrared", "gruneisen_parameter": null, "slope_cm-1_per_GPa": null, "kinetic_energy_and_motion": "Ag 86%"}, {"frequency_cm-1": 55, "symmetry": "B2u", "allowed_in": "infrared", "gruneisen_parameter": 1.9, "slope_cm-1_per_GPa": 1.2, "kinetic_energy_and_motion": "Ag 88%"}, {"frequency_cm-1": 109, "symmetry": "B1u", "allowed_in": "infrared", "gruneisen_parameter": 1.3, "slope_cm-1_per_GPa": 1.6, "kinetic_energy_and_motion": "Ag 65%, S 21%"}, {"frequency_cm-1": 111, "symmetry": "B1g", "allowed_in": "Raman", "gruneisen_parameter": 0.6, "slope_cm-1_per_GPa": 0.7, "kinetic_energy_and_motion": "Ta 90%"}, {"frequency_cm-1": 126, "symmetry": "Ag", "allowed_in": "Raman", "gruneisen_parameter": 0.4, "slope_cm-1_per_GPa": 0.5, "kinetic_energy_and_motion": "Ta 83%, S 17%"}, {"frequency_cm-1": 159, "symmetry": "B2u", "allowed_in": "infrared", "gruneisen_parameter": 2.0, "slope_cm-1_per_GPa": 3.6, "kinetic_energy_and_motion": "Ag 78%"}, {"frequency_cm-1": 163, "symmetry": "B3g", "allowed_in": "Raman", "gruneisen_parameter": 0.5, "slope_cm-1_per_GPa": 0.9, "kinetic_energy_and_motion": "Ta 90%"}, {"frequency_cm-1": 183, "symmetry": "B1u", "allowed_in": "infrared", "gruneisen_parameter": 1.12, "slope_cm-1_per_GPa": 2.3, "kinetic_energy_and_motion": "S 88%"}, {"frequency_cm-1": 201, "symmetry": "Au", "allowed_in": "neither Raman nor infrared", "gruneisen_parameter": 1.03, "slope_cm-1_per_GPa": 2.4, "kinetic_energy_and_motion": "S 100%; stretches Ta–S"}, {"frequency_cm-1": 204, "symmetry": "B1g", "allowed_in": "Raman", "gruneisen_parameter": 1.31, "slope_cm-1_per_GPa": 3.0, "kinetic_energy_and_motion": "S 99%; stretches Ta–S"}, {"frequency_cm-1": 211, "symmetry": "B3u", "allowed_in": "infrared", "gruneisen_parameter": 1.31, "slope_cm-1_per_GPa": 3.1, "kinetic_energy_and_motion": "S 83%, Ta 17%; stretches Ta–S"}, {"frequency_cm-1": 248, "symmetry": "B3g", "allowed_in": "Raman", "gruneisen_parameter": 0.07, "slope_cm-1_per_GPa": 0.2, "kinetic_energy_and_motion": "S 97%; stretches Ta–S"}, {"frequency_cm-1": 262, "symmetry": "B3g", "allowed_in": "Raman", "gruneisen_parameter": 1.47, "slope_cm-1_per_GPa": 4.4, "kinetic_energy_and_motion": "S 97%"}, {"frequency_cm-1": 272, "symmetry": "B2u", "allowed_in": "infrared", "gruneisen_parameter": 0.22, "slope_cm-1_per_GPa": 0.7, "kinetic_energy_and_motion": "S 79%, Ta 20%"}, {"frequency_cm-1": 277, "symmetry": "B3u", "allowed_in": "infrared", "gruneisen_parameter": 0.64, "slope_cm-1_per_GPa": 2.0, "kinetic_energy_and_motion": "S 84%, Ta 16%; stretches Ta–S"}, {"frequency_cm-1": 278, "symmetry": "B2g", "allowed_in": "Raman", "gruneisen_parameter": 0.49, "slope_cm-1_per_GPa": 1.5, "kinetic_energy_and_motion": "S 100%; stretches Ta–S"}, {"frequency_cm-1": 298, "symmetry": "B1g", "allowed_in": "Raman", "gruneisen_parameter": 0.61, "slope_cm-1_per_GPa": 2.1, "kinetic_energy_and_motion": "S 91%; stretches Ta–S"}, {"frequency_cm-1": 305, "symmetry": "B1u", "allowed_in": "infrared", "gruneisen_parameter": 1.1, "slope_cm-1_per_GPa": 3.8, "kinetic_energy_and_motion": "S 72%, Ta 23%; stretches Ta–S"}, {"frequency_cm-1": 316, "symmetry": "Ag", "allowed_in": "Raman", "gruneisen_parameter": 0.78, "slope_cm-1_per_GPa": 2.8, "kinetic_energy_and_motion": "S 88%; stretches Ta–S"}, {"frequency_cm-1": 338, "symmetry": "B2u", "allowed_in": "infrared", "gruneisen_parameter": 1.23, "slope_cm-1_per_GPa": 4.7, "kinetic_energy_and_motion": "S 85%; stretches Ta–S"}, {"frequency_cm-1": 341, "symmetry": "B3g", "allowed_in": "Raman", "gruneisen_parameter": 1.4, "slope_cm-1_per_GPa": 5.4, "kinetic_energy_and_motion": "S 96%"}, {"frequency_cm-1": 349, "symmetry": "Ag", "allowed_in": "Raman", "gruneisen_parameter": 1.09, "slope_cm-1_per_GPa": 4.4, "kinetic_energy_and_motion": "S 98%; stretches Ta–S"}, {"frequency_cm-1": 353, "symmetry": "B1u", "allowed_in": "infrared", "gruneisen_parameter": 1.53, "slope_cm-1_per_GPa": 6.2, "kinetic_energy_and_motion": "S 89%; stretches Ag–S"}, {"frequency_cm-1": 377, "symmetry": "Ag", "allowed_in": "Raman", "gruneisen_parameter": 0.3, "slope_cm-1_per_GPa": 1.3, "kinetic_energy_and_motion": "S 97%; stretches Ta–S"}, {"frequency_cm-1": 388, "symmetry": "B2u", "allowed_in": "infrared", "gruneisen_parameter": 0.78, "slope_cm-1_per_GPa": 3.5, "kinetic_energy_and_motion": "S 99%; stretches Ta–S"}], "bulk_modulus_GPa": 88, "percent_change_of_axes_for_1_percent_of_volume": {"a": 0.31, "b": 0.57, "c": 0.12}}, "structure": {"cell": {"a": 3.387, "b": 14.137, "c": 7.781}, "sites": [["Ag", "4a", 0, 0, 0], ["Ta", "4c", 0, 0.2627, 0.25], ["S", "4c", 0, 0.8962, 0.25], ["S", "8f", 0, 0.3266, 0.5707]], "relaxed_in": "r²SCAN", "starting_structure": "a calculated one from the Materials Project"}, "ground_state": {"method": "r²SCAN", "program": "dft", "energy_above_hull_meV_per_atom": 11, "magnetic_order": "none"}, "notes_on_the_results": {"notes": ["If it's really a metal, free electrons largely hide the infrared lines.", "A separate calculation of its harmonic spectrum, by frozen waves, found no imaginary mode at its own wavevectors.", "The remaining notes are on the crystal's structure and ground state.", "The crystal's relaxation began in space group Cmc2_1 with 10 atoms in the primitive cell, and ended within 0.03 Å of the higher symmetry of space group Cmcm.", "The crystal lies 11 meV per atom above another structure of this formula, one from our own calculations in space group P-1."]}, "run_times": {"this_property": ["r²SCAN relaxation in a fixed cell, 6 runs (10 atoms, 540 k-points): from 11 s (3 steps) to 31 s (4 steps) on 16 vCPUs, summing to 2.0 min.", "r²SCAN DFPT Γ-point phonons with their ground state, 3 runs (10 atoms, 540 k-points): 14 to 45 min each on 16 vCPUs, summing to 93 min.", "Together these used 25 vCPU-hours."]}}